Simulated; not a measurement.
{"material": "amorphous Al₅₀Y₅₀ oxide", "nominal_atomic_percent": {"Al": 20.0, "O": 60.0, "Y": 20.0}, "how_its_cells_were_made": "The learned potential PET-MAD-S 1.6 cooled 6 melts of about 100 atoms (starting temperature 3400 to 4000 K) at 74 to 88 K/ps, with its pressure corrected to DFT's, to 45% of their starting temperature, and then to 300 K in a few ps. VASP, in r²SCAN+rVV10 without spin, then relaxed each glass's atoms and volume at 0 K. Springs kept the hot anions from pairing. So fast a quench leaves more disorder than a real glass has, and the composition may really crystallise or unmix.", "cells": 6, "density": {"method": "The volume that VASP's r²SCAN+rVV10 gave after the learned potential's quench.", "known_error": "It was 4% from the measured density (root mean square) in 45 oxide glasses and dense films.", "g_per_cm3": 4.26}, "thermal_conductivity": {"method": "Calculated by the harmonic theory of Allen and Feldman, in r²SCAN+rVV10 without spin, by our plane-wave PAW DFT code. That relaxed each cell's atoms again at its volume, to 0.003 eV/Å, and found its force constants by perturbation theory, at 500 eV and Γ. They were interpolated to 4×4×4 wavevectors, with the long-ranged forces of the Born charges. A mode's diffusivity sums its couplings to the others by the heat flux, and we gave that sum's delta function a Gaussian's standard deviation of 1.2 meV, which is four spacings of the lower half of the modes. The modes have Bose–Einstein statistics, and the structure is frozen at every temperature. Anharmonicity, the long free paths of sound waves, any electrons' heat and a film's interfaces are left out.", "known_error": "It usually reads low, and it failed its check on films. For about 55 bulk oxide glasses at room temperature, it gave a median 0.8 of the measured value, and 0.65 to 1.1 for eight in ten. About a quarter of those were measured as diffusivities, which we multiplied by our own heat capacities. For 19 oxide and nitride films the median was 0.8 too, but that range was 0.5 to 1.6, and it predicted the changes between one laboratory's films no better than assuming none. In–Zn and In–Ga–Zn oxides read 0.45 to 0.75, and no oxide of Hf or Zr could be checked. Other temperatures are nearly unchecked, and the cold values can be much lower still, as Si₃N₄'s was at 100 K.", "numerical_tests": "In tests on three to fourteen oxide cells each, other k-points, a higher cutoff or HSE06 moved the value at 300 K by under 2%. Twice the atoms moved Al₂O₃'s by 2%, and SiO₂'s by −1 ± 8%. VASP's force constants, with our own sum, agreed within 3% in two cells.", "cautions": ["Some of these results are doubtful; see the notes after them."], "at_300_k_w_per_m_k": 0.942, "its_standard_error_over_the_cells": 0.01, "by_cell_at_300_k_w_per_m_k": {"1": 0.969, "2": 0.962, "3": 0.886, "4": 0.967, "5": 0.91, "6": 0.956}, "thermal_diffusivity_at_300_k_mm2_per_s": 0.402, "by_temperature_w_per_m_k": {"100 K": 0.45, "150 K": 0.64, "200 K": 0.777, "250 K": 0.873, "300 K": 0.942, "400 K": 1.03, "500 K": 1.08, "600 K": 1.11}, "notes_on_the_results": {"cautions": ["In cell 3, some interpolated modes away from Γ are imaginary, and are left out."]}}, "minimum_thermal_conductivity": {"method": "Cahill and Pohl's formula, for comparison, with the speeds of sound from Voigt's averages of VASP's r²SCAN+rVV10 elastic constants. For those a learned potential proposed how the ions follow a strain.", "known_error": "For about 75 oxides and nitrides, the value at 300 K was a median 1.0 times the measured one, and 0.7 to 1.6 for eight in ten. Such cells' Young's moduli average about a fifth under the measured ones, so the speeds are probably a tenth low.", "longitudinal_and_transverse_speeds_km_per_s": [6.15, 3.27], "at_300_k_w_per_m_k": 1.1, "at_high_temperature_w_per_m_k": 1.3}, "thermodynamics": {"method": "Our harmonic sums over the same r²SCAN+rVV10 modes of our DFT code, at constant volume.", "known_error": "They weren't checked against measurements. They leave out anharmonicity, expansion, the glass transition and the configurational entropy.", "heat_capacity_j_per_g_k": {"100 K": 0.206, "150 K": 0.326, "200 K": 0.421, "250 K": 0.495, "300 K": 0.55, "400 K": 0.622, "500 K": 0.665, "600 K": 0.691}, "vibrational_entropy_at_300_k_j_per_k_and_mole_of_atoms": 17.6, "zero_point_energy_mev_per_atom": 75.1}, "vibrations": {"method": "Our sums over the same harmonic r²SCAN+rVV10 modes and Allen–Feldman diffusivities of our DFT code, with the cells pooled. A participation ratio is 1 where all atoms share a mode's energy equally.", "known_error": "They weren't checked against measurements. In four cells of various glasses, VASP's wavenumbers agreed within about 5 cm⁻¹ (root mean square). So small a cell describes the lowest band poorly, and overstates a localised mode's participation ratio.", "columns": ["per cent of the modes", "their mean diffusivity in mm²/s", "per cent of the conductivity at 300 K", "their mean participation ratio at Γ", "per cent of the infrared intensity at Γ, by the Born charges of every cell"], "by_wavenumber_per_cm": {"0 to 50": [1.0, 1.236, 4.2, 0.15, 0.1], "50 to 100": [4.8, 0.687, 11.3, 0.24, 1.1], "100 to 150": [8.2, 0.543, 14.9, 0.28, 2.1], "150 to 200": [8.7, 0.472, 13.3, 0.35, 3.5], "200 to 250": [8.4, 0.406, 10.7, 0.45, 5.3], "250 to 300": [8.0, 0.365, 8.7, 0.47, 7.7], "300 to 350": [8.1, 0.348, 8.0, 0.45, 8.1], "350 to 400": [7.8, 0.34, 7.0, 0.43, 8.4], "400 to 450": [7.0, 0.353, 6.1, 0.39, 9.3], "450 to 500": [6.2, 0.342, 4.8, 0.37, 8.2], "500 to 550": [5.0, 0.308, 3.2, 0.35, 5.7], "550 to 600": [4.2, 0.257, 2.1, 0.3, 4.6], "600 to 650": [3.8, 0.21, 1.3, 0.26, 6.0], "650 to 700": [4.2, 0.198, 1.3, 0.21, 6.8], "700 to 750": [4.1, 0.177, 1.0, 0.2, 6.3], "750 to 800": [4.0, 0.197, 1.0, 0.17, 6.9], "800 to 850": [3.2, 0.211, 0.7, 0.15, 4.8], "850 to 900": [2.2, 0.191, 0.4, 0.1, 3.4], "900 to 950": [0.9, 0.133, 0.1, 0.05, 1.2], "950 to 1000": [0.1, 0.03, 0.0, 0.02, 0.4], "1000 to 1050": [0.1, 0.032, 0.0, null, 0.0]}}, "dielectric_response": {"method": "Perturbation theory in r²SCAN+rVV10 by our DFT code, on a shifted 2×2×2 mesh, with the ions' part from the harmonic modes at Γ. One soft mode can dominate that part in a cell, so these are medians over every cell.", "known_error": "These weren't themselves checked against measurements. In 356 oxide cells both constants were a median 2% above those of a method in VASP, whose static constant erred by about 25% against measured oxides. That one was 1.6 to 1.8 times too high for five of nine films with much La or Zr, and only 0.4 to 0.6 of the four highest measured constants, those of Nb₂O₅, SrTa₂O₆, LaLuO₃ and a bismuth borate.", "electronic_dielectric_constant": 3.37, "static_dielectric_constant": 14.0, "mean_born_charges_e": {"Al": 2.7, "O": -2.12, "Y": 3.63}}, "run_times": ["r²SCAN+rVV10 relaxation, perturbation theory with a field and Allen–Feldman sums in our DFT code, 6 runs (100 atoms): 340 to 489 s each on 16 vCPUs (AMD EPYC)."]}